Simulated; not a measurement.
{"formula": "BaGaAl", "space_group": "P-6m2", "property": "magnetic moments under pressure", "method": {"name": "r²SCAN, from cells of slightly less and more volume with the shape and atoms relaxed, at 0 K", "program": "dft", "known_error": "In our tests of r²SCAN on three strongly magnetic metals, the net moment's fall with pressure was within 12% of the measured one in two of them, but three times too small in YFe₂, and in 29 crystals whose d ln m/d ln V was 1 or more, another meta-GGA found no magnetic order in half, and typically differed by a factor of two in the rest."}, "caution": "The crystal's structure or ground state is in some doubt; see the notes after the results.", "structure": {"cell": {"a": 4.482, "c": 5.148}, "sites": [["Ba", "1a", 0, 0, 0], ["Ga", "1d", "1/3", "2/3", 0.5], ["Al", "1f", "2/3", "1/3", 0.5]], "relaxed_in": "r²SCAN", "starting_structure": "a calculated one from the Alexandria database"}, "values": {"log_moment_slope_with_log_volume": -2.07, "hydrostatic_bulk_modulus_GPa": 39.0}, "ground_state": {"method": "r²SCAN", "program": "dft", "energy_above_hull_meV_per_atom": 16, "magnetic_order": "ferrimagnetic"}, "notes_on_the_results": {"notes": ["With 2% less and more volume (steps of 0.02 in ln V), and the shape and atoms relaxed, in the same magnetic order, the pressure changes by +0.81 and −0.75 GPa, which is a bulk modulus of 39.0 GPa. Each 1% of volume changes a by 0.26% and c by 0.48%.", "The integral of the spin density's size, which is 0.21 μB per atom, changes by +3.97% when squeezed and by −4.33% when stretched, so d ln m/d ln V is −2.07. The net moment changes by −0.004 and +0.003 μB per formula unit.", "The remaining notes are on the crystal's structure and ground state.", "The crystal lies 16 meV per atom above another structure of this formula, one from Alexandria in space group P4/nmm.", "DFT often gives a metal weak moments that the real one lacks, so this one's may not be real."]}, "run_times": {"this_property": ["r²SCAN relaxation in a fixed cell, 5 runs (3 atoms, 2,925 k-points, spin-polarised, 1 step): 13 to 23 s each on 16 vCPUs, summing to 81 s."]}}